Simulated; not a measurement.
{"formula": "SrAu2Zn", "space_group": "Pnma", "property": "relaxed structure and formation energy", "method": {"name": "r²SCAN", "program": "dft", "known_error": "On alloys and other crystals with few anions or none in our tests, it missed measured formation enthalpies by 0.05 eV per atom and volumes by 1.5% on average. Its competing phases and elements may have used any of our builds. Put on one zero, their energies agreed within 0.13 meV per atom in nine of ten, but about one magnetic run in fifty ended in another state."}, "notes": ["A learned potential took the relaxation's first steps, and DFT finished it. No distortion of lower symmetry was looked for, except any that an order of spins or orbitals brings, so the crystal may be unstable against one.", "The values with spin–orbit coupling rest on a further run, with no atom moved. All the others leave it out.", "The hull is built from a list of measured and predicted phases of these elements, in the same method. Most of those were relaxed by a learned potential and then loosely by DFT, which in a few left the potential's cell as it was.", "In our tests the cohesive energies of 22 transition metals missed by 0.4 eV per atom on average, and a compound carries its elements' errors in proportion.", "The states at the Fermi level are averaged over about 0.1 eV.", "The formation energy is relative to fcc Sr (ferromagnetic in r²SCAN, unlike the real metal; the moments lower that metal by about 8 meV per Sr atom), fcc Au and hcp Zn.", "Our list of phases has no other structure of this formula, so none was compared."], "values": {"formation_energy_eV_per_atom": -0.62, "energy_above_hull_meV_per_atom": 26, "cohesive_energy_eV_per_atom": 3.15, "band_gap_eV": 0.0, "states_at_fermi_level_per_eV_per_atom": 0.42, "unenhanced_sommerfeld_coefficient_mJ_per_K2_per_mol_of_atoms": 0.99, "density_g_per_cm3": 10.41, "volume_Å3_per_atom": 21.81, "magnetic_order": "none", "formation_energy_with_spin_orbit_eV_per_atom": -0.623, "band_gap_with_spin_orbit_eV": 0.0, "states_at_fermi_level_with_spin_orbit_per_eV_per_atom": 0.41, "dimensions_of_bonding": 3, "is_polar": false, "nearest_neighbours_Å": {"Au–Zn": 2.64, "Sr–Zn": 3.21}, "neighbours": {"Sr": "3 Zn (1 at 3.21, 1 at 3.27 and 1 at 3.30 Å), 10 Au at 3.21 to 3.82 Å and 2 Sr at 4.02 Å [2 more Zn at 3.94 Å]", "Au": "3 Zn (1 at 2.64, 1 at 2.67 and 1 at 2.81 Å), 4 Au (1 at 2.80, 1 at 3.07 and 2 at 3.37 Å) and 4 Sr at 3.21 to 3.43 Å", "Zn": "6 Au (2 at 2.64, 2 at 2.67 and 2 at 2.81 Å) and 3 Sr (1 at 3.21, 1 at 3.27 and 1 at 3.30 Å)"}, "lowest_mixture_of_other_formulas": [{"formula": "SrAu2Zn2", "space_group": "I4/mmm", "share_of_atoms": 0.625, "formation_energy_eV_per_atom": -0.558, "structure_is_from": "OQMD"}, {"formula": "SrAu2", "space_group": "Imma", "share_of_atoms": 0.375, "formation_energy_eV_per_atom": -0.793, "structure_is_from": "the Materials Project"}], "energy_above_that_mixture_meV_per_atom": 26}, "structure": {"cell": {"a": 7.934, "b": 7.247, "c": 6.069}, "sites": [["Sr", "4c", 0.0283, 0.25, 0.1393], ["Au", "8d", 0.1741, 0.0565, 0.5862], ["Zn", "4c", 0.3707, 0.25, 0.8584]], "relaxed_in": "r²SCAN", "before_relaxation": {"source": "a calculated one from the Alexandria database", "space_group": "Pnma", "cell": {"a": 8.055, "b": 7.371, "c": 6.059}, "sites": [["Sr", "4c", 0.0299, 0.25, 0.137], ["Au", "8d", 0.1765, 0.0566, 0.5884], ["Zn", "4c", 0.3747, 0.25, 0.8623]]}}, "notes_on_the_results": {"notes": ["The relaxed crystal is itself among the listed phases, one from Alexandria.", "No lower state came from starting with parallel spins."]}, "run_times": {"relaxation_and_ground_state": ["The learned potential PET-MAD, first guess at the structure, which DFT may not use (16 atoms): 16 s on 4 vCPUs (Intel Xeon).", "r²SCAN single point, 2 runs (16 atoms): 14 s (96 k-points, light settings) and 20 s (36 k-points, spin-polarised) on 4 vCPUs (AMD EPYC).", "r²SCAN single point, 3 runs (16 atoms): from 12 s (96 k-points, spin-polarised, light settings) to 23 s (240 k-points) on 16 vCPUs (Intel Xeon), summing to 49 s.", "r²SCAN relaxation (16 atoms, 120 k-points, 6 steps): 21 s on 16 vCPUs (Intel Xeon).", "r²SCAN single point with band energies (16 atoms, 144 k-points, bands at 116 k-points): 14 s on 16 vCPUs (AMD EPYC).", "r²SCAN single point with density of states (16 atoms, 54 k-points, 432-point k-mesh for the density of states): 22 s on 16 vCPUs (Intel Xeon).", "r²SCAN+SOC single point with density of states (16 atoms, 54 k-points, 432-point k-mesh for the density of states): 74 s on 16 vCPUs (Intel Xeon).", "Together these used 51 vCPU-minutes."]}}